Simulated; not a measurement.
{"formula": "Ba4AsPI2", "space_group": "P2/m", "property": "electric field gradients and quadrupole couplings", "method": {"name": "r²SCAN+rVV10", "program": "dft", "known_error": "In our tests on 74 crystals, 83 quadrupole couplings of various elements lay typically 10% from the measured ones, and within 25% four times in five, though small ones can be far off."}, "notes": ["The gradients are for atoms at rest. Vzz is the tensor's principal value of largest size. A coupling is the size of eQVzz/h, for the isotope's tabulated quadrupole moment Q (Stone, IAEA, INDC(NDS)-0833, 2021). A site's number counts its element's sites in the structure's order.", "Spin–orbit coupling is left out, which can move the gradients at and beside I. In our tests it moved some heavy elements' by next to nothing, and Bi's in Bi₂Se₃ by over half.", "The remaining notes are on the crystal's structure and ground state.", "The gap in r²SCAN+rVV10 is typically 20 to 30% too narrow, by our tests."], "caution": "Some of these results are doubtful; see the notes after them.", "structure": {"cell": {"a": 8.261, "b": 4.769, "c": 8.686, "beta": 108.48}, "sites": [["Ba", "2m", 0.2691, 0, 0.7976], ["Ba", "2n", 0.2381, 0.5, 0.2039], ["As", "1a", 0, 0, 0], ["P", "1e", 0.5, 0.5, 0], ["I", "1f", 0, 0.5, 0.5], ["I", "1g", 0.5, 0, 0.5]], "relaxed_in": "r²SCAN+rVV10", "starting_structure": "a calculated one from the Alexandria database"}, "values": {"sites": {"Ba1": {"Vzz_1e21_V_per_m2": 3.48, "asymmetry": 0.18, "isotope": "137Ba", "quadrupole_coupling_size_MHz": 19.8, "highest_NQR_line_MHz": 9.97}, "Ba2": {"Vzz_1e21_V_per_m2": 3.29, "asymmetry": 0.18, "isotope": "137Ba", "quadrupole_coupling_size_MHz": 18.8, "highest_NQR_line_MHz": 9.44}, "As": {"Vzz_1e21_V_per_m2": 3.08, "asymmetry": 0.13, "isotope": "75As", "quadrupole_coupling_size_MHz": 23.1, "highest_NQR_line_MHz": 11.6}, "P": {"Vzz_1e21_V_per_m2": 1.22, "asymmetry": 0.14}, "I1": {"Vzz_1e21_V_per_m2": 0.63, "asymmetry": 0.96, "Vzz_axis": "at 41° to its shortest bond (to Ba)", "isotope": "127I", "quadrupole_coupling_size_MHz": 10.5, "highest_NQR_line_MHz": 2.8}, "I2": {"Vzz_1e21_V_per_m2": 0.98, "asymmetry": 0.91, "Vzz_axis": "at 39° to its shortest bond (to Ba)", "isotope": "127I", "quadrupole_coupling_size_MHz": 16.3, "highest_NQR_line_MHz": 4.36}}}, "ground_state": {"method": "r²SCAN+rVV10", "program": "dft", "energy_above_hull_meV_per_atom": 1, "magnetic_order": "none"}, "notes_on_the_results": {"notes": ["By Löwdin's projections, I1's p orbital along the axis of Vzz holds 1.78 electrons, and the two across it 1.79 each on average; I2's p orbital along the axis of Vzz holds 1.76 electrons, and the two across it 1.79 each on average. These counts move charge from anions to cations, so they compare only between sites with like neighbours, and to about 0.03 electron. In our tests an imbalance of under 0.2 electron followed the gradient poorly.", "Where the asymmetry is near 1, Vzz's sign and axis say little."]}, "run_times": {"this_property": ["r²SCAN+rVV10 single point with electric field gradients (8 atoms, 120 k-points): 34 s on 4 vCPUs (Intel Xeon).", "r²SCAN+rVV10 single point (8 atoms, 120 k-points): 58 s on 4 vCPUs (Intel Xeon).", "Together these used 6.1 vCPU-minutes."]}}